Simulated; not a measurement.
{"formula": "MnF4", "space_group": "Cmce", "property": "altermagnetism and spin splitting", "method": {"name": "r²SCAN+U+rVV10 (U = 1.7 eV on Mn)", "program": "dft", "known_error": "Its classing of a given order agreed with a second analysis for all 137 antiferromagnets in our tests, and r²SCAN overstated the largest splitting by 40% in the one metal that we set against photoemission (Yang et al., arXiv:2405.12575)."}, "notes": ["These values belong to the calculated collinear order, which may well not be the real one, and another order would have others.", "In the calculated order, spins are opposed in all of the Mn–Mn pairs at 3.46 Å and in none at 4.48 Å. The real crystal's pattern can be another.", "The remaining notes are on the crystal's structure and ground state.", "In our tests on five chlorides and bromides, the gap in r²SCAN with a U was up to 1.5 eV too narrow. We have tested no fluoride, whose gap may be several eV too narrow.", "r²SCAN+U+rVV10 can choose the wrong magnetic order, or give one to a crystal that really has none."], "caution": "Some of these results are doubtful; see the notes after them.", "structure": {"cell": {"a": 5.269, "b": 9.44, "c": 4.481}, "sites": [["Mn", "4a", 0, 0, 0], ["F", "8e", 0.25, 0.0749, 0.25], ["F", "8f", 0, 0.1564, 0.7977]], "relaxed_in": "r²SCAN+U+rVV10 (U = 1.7 eV on Mn)", "starting_structure": "a calculated one from the Materials Project"}, "values": {"is_altermagnet": true, "largest_spin_moment_within_a_sphere_μB": 2.35, "wave_type": "d", "mean_splitting_in_the_top_1_eV_of_filled_states_eV": 0.019, "mean_splitting_in_the_bottom_1_eV_of_empty_states_eV": 0.002, "largest_splitting_in_those_filled_states_eV": 0.104, "is_clearly_below_other_sorts_of_order": false, "best_other_order_less_best_altermagnet_meV_per_magnetic_atom": -0.1}, "ground_state": {"method": "r²SCAN+U+rVV10", "program": "dft", "energy_above_hull_meV_per_atom": 55, "magnetic_order": "antiferromagnetic"}, "notes_on_the_results": {"notes": ["It is an altermagnet, of d-wave type. No translation or inversion takes one spin's atoms to the other's, but a twofold rotation does. So the two spins' bands are split, with a sign that changes across two surfaces through Γ. Of the orders that were searched, the best that isn't an altermagnet lies within 0.5 meV per Mn of it, which is too close to rank. That compares the best order of each sort on the structure and k-points of the search's rougher runs, and so leaves out what each gains by relaxing. An order that alternates from cell to cell is no altermagnet. For each of the 5 distinct ways to double the cell, the one that is most like this order was also run, with no atom moved from this order's own relaxed structure. The lowest of those, which alternates across the (010) planes, lies within 0.5 meV per Mn of it, which is too close to rank. The energy that is given for the best other order counts the lowest of the doubled cells too.", "The splittings leave out spin–orbit coupling, and are between each band and the same band of the other spin at its k-point. A mean splitting is over a mesh of 1,009 k-points that is skewed to keep off the planes where symmetry allows no splitting. The largest splitting found in the top 1 eV of the filled states is 0.10 eV, between −1.10 and −1.00 eV from the valence top, at a point near k = (0.18, 0.22, 0.17). Bands are paired in order of energy, which understates a splitting where they cross. Here k is in the reciprocal axes of the conventional cell.", "The remaining notes are on the crystal's structure and ground state.", "The crystal's relaxation began in space group P2_1/c with 10 atoms in the primitive cell, and ended within 0.03 Å of the higher symmetry of space group Cmce.", "The crystal lies 55 meV per atom above another structure of this formula, one from the Materials Project in space group I4_1/a."]}, "run_times": {"this_property": ["r²SCAN+U+rVV10 single point with band energies (10 atoms, 336 k-points, bands at 504 k-points, spin-polarised): 22 s on 16 vCPUs (Intel Xeon).", "r²SCAN+U+rVV10 single point, 6 runs (spin-polarised): from 8 s to 26 s (both of those: 20 atoms, 96 k-points) on 16 vCPUs (Intel Xeon), summing to 2.0 min.", "Together these used 38 vCPU-minutes."]}}